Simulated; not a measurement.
{"formula": "PtCu6Ag", "space_group": "P4/mmm", "property": "orbital make-up of the electronic states", "method": {"name": "r²SCAN, with Löwdin's projections of the states", "program": "our DFT code", "known_error": "In our tests on 61 crystals, our DFT code and VASP agreed within 0.05 eV on a centre and 1 point on a share nine times in ten, but another choice of orbitals often changes a share by 10 to 60% of itself, and typically moves a centre by 0.1 eV, or by 0.3 for an early metal's d and 0.7 for a metal's p."}, "notes": ["Our DFT code projects the states on free atoms' orbitals, made orthogonal by Löwdin's method, and our own script averages over energy, so counts and shares are approximate.", "A shell's centre is the mean energy of the middle 80% of its filled states, over all its element's atoms, and its marks are the means around their 10% and 90% points. Its count includes its share of the bonds, so a formally empty shell has one too.", "Energies are from the Fermi level, and states are counted down to −12 eV. A shell may have gaps between its marks, so its centre is a mean and needn't be a level. Weight in a distant band can pull a mark far out, and the centre too.", "Densities of states are of both spins, and are converged to about 5%, except beside narrow peaks and in dips. Those at the Fermi level are averaged over about 0.1 eV, so beside a steep edge they take in its tail.", "These states are calculated without spin–orbit coupling, which would split Pt 5d."], "caution": "Some of these results are doubtful; see the notes after them.", "structure": {"cell": {"a": 3.716, "c": 7.361}, "sites": [["Pt", "1a", 0, 0, 0], ["Cu", "1c", 0.5, 0.5, 0], ["Cu", "1d", 0.5, 0.5, 0.5], ["Cu", "4i", 0, 0.5, 0.2459], ["Ag", "1b", 0, 0, 0.5]], "relaxed_in": "r²SCAN", "starting_structure": "a calculated one from the Alexandria database"}, "values": {"filled_shells": {"Pt 5d": {"electrons_per_atom": 9.3, "centre_eV": -3.28, "lower_mark_eV": -5.4, "upper_mark_eV": -1.0}, "Cu 3d": {"electrons_per_atom": 9.8, "centre_eV": -2.61, "lower_mark_eV": -4.3, "upper_mark_eV": -1.4}, "Ag 4d": {"electrons_per_atom": 9.8, "centre_eV": -5.38, "lower_mark_eV": -6.3, "upper_mark_eV": -2.9}}, "states_at_the_fermi_level_per_eV_per_atom": 0.24, "mean_states_per_eV_per_atom_in_ranges_from_the_fermi_level": {"−1.5 to 0 eV": 0.85, "−0.3 to 0 eV": 0.31, "0 to 0.3 eV": 0.21, "0 to 1.5 eV": 0.25}, "shares_at_the_fermi_level_percent": {"Cu 3d": 29, "Pt 5d": 10, "Ag 4d": 2, "the rest": 59}, "states_at_the_fermi_level_per_eV_per_atom_of_its_element": {"Pt 5d": 0.19, "Cu 3d": 0.092, "Ag 4d": 0.032}}, "ground_state": {"method": "r²SCAN", "program": "our DFT code", "energy_above_hull_meV_per_atom": 45, "magnetic_order": "none"}, "notes_on_the_results": {"notes": ["Within 1.5 eV of the Fermi level the density of states, per eV and atom and averaged over about 0.1 eV, is highest (2.43) at the lower end of that range. Within 1.5 eV of the Fermi level it is lowest (0.18) at +0.40 eV.", "The rest of the states lies in shells that aren't named, such as most elements' outer s, or in no orbital, as between the atoms. At the Fermi level it is so large that the named shells are a poor description. Most metals' empty p shells aren't projected on, so their neighbours' counts and shares take in part of that weight."]}, "run_times": {"this_property": ["Our DFT code, r²SCAN single point with density of states (8 atoms, 500 k-points, 2,916-point k-mesh for the density of states): 16 s on 16 vCPUs (AMD EPYC)."]}}